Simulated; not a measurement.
{"series": "Permittivity and gap: perovskite SrHfO₃ with 1 In for Hf and 1 M for Hf in 8 formula units, in the lowest arrangement found, stress-free", "what_changes": "M", "about": "These values are gathered from the members' own records, and the series may have further members that aren't given here. A pair of members is compared in the methods that have both. The methods disagree on it if two put it in opposite orders, each by more than any stated margin, and it's otherwise too close to tell if one is within that margin. Signs are counted likewise. A percentage is null where the mean size is within the margin. Agreement between methods doesn't show that they're right.", "quantities": [{"quantity": "1000 over the mean static permittivity", "methods_and_checks": ["DFT in VASP at 0 K, in small ordered cells, from structures that the learned potential PET-MAD proposed. Each functional has its own relaxations. A ferroelectric cell's permittivity is that of one frozen domain. So a dopant or strain that makes it more polar can lower it here, and yet raise it at room temperature, by bringing the Curie point nearer. No such permittivity has a check against measurements. Of the checks against measurements that bear on such cells, r²SCAN+rVV10 passed 2 and missed 1, as the members' records say. It missed the check of changes with doping and alloying. A doped cell is one arrangement in one shape of cell, either of which can decide the sign of a change."], "members": [{"member": "Nb", "note": "As the cell repeats, its added Nb and In atoms form endless rows of sites under 4 Å apart.", "r²SCAN+rVV10": 31.3, "PBEsol": 28.4, "LDA": 32.1}, {"member": "Ta", "note": "As the cell repeats, its added Ta and In atoms form endless rows of sites under 4 Å apart.", "r²SCAN+rVV10": 34.7, "PBEsol": 31.7, "LDA": 34.7}], "agreement": {"margin": 0.5, "all methods": {"on_each_member's_sign": {"agree": 2, "disagree": 0}, "on_each_pair's_order": {"agree": 1, "disagree": 0}}, "PBEsol against r²SCAN+rVV10": {"on_each_member's_sign": {"agree": 2, "disagree": 0}, "on_each_pair's_order": {"agree": 1, "disagree": 0}, "mean_difference": -2.95, "mean_absolute_difference_as_percent_of_the_mean_size": 8.9, "mean_absolute_difference_in_changes_between_members_as_percent_of_their_mean_size": 2.9}, "LDA against r²SCAN+rVV10": {"on_each_member's_sign": {"agree": 2, "disagree": 0}, "on_each_pair's_order": {"agree": 1, "disagree": 0}, "mean_difference": 0.4, "mean_absolute_difference_as_percent_of_the_mean_size": 1.2, "mean_absolute_difference_in_changes_between_members_as_percent_of_their_mean_size": 23.5}}}, {"quantity": "the permittivity between fields of ±1 MV/cm along the most polarisable axis", "methods_and_checks": ["DFT in VASP at 0 K, in small ordered cells, from structures that the learned potential PET-MAD proposed. Each functional has its own relaxations. For such cells it has no check against measurements. A doped cell is one arrangement in one shape of cell, either of which can decide the sign of a change."], "members": [{"member": "Nb", "note": "As the cell repeats, its added Nb and In atoms form endless rows of sites under 4 Å apart.", "r²SCAN+rVV10": 34.6, "PBEsol": 38.9, "LDA": 34.3}, {"member": "Ta", "note": "As the cell repeats, its added Ta and In atoms form endless rows of sites under 4 Å apart.", "r²SCAN+rVV10": 30.4, "PBEsol": 34.0, "LDA": 31.1}], "agreement": {"margin": 1.0, "all methods": {"on_each_member's_sign": {"agree": 2, "disagree": 0}, "on_each_pair's_order": {"agree": 1, "disagree": 0}}, "PBEsol against r²SCAN+rVV10": {"on_each_member's_sign": {"agree": 2, "disagree": 0}, "on_each_pair's_order": {"agree": 1, "disagree": 0}, "mean_difference": 3.95, "mean_absolute_difference_as_percent_of_the_mean_size": 12.2, "mean_absolute_difference_in_changes_between_members_as_percent_of_their_mean_size": 16.7}, "LDA against r²SCAN+rVV10": {"on_each_member's_sign": {"agree": 2, "disagree": 0}, "on_each_pair's_order": {"agree": 1, "disagree": 0}, "mean_difference": 0.2, "mean_absolute_difference_as_percent_of_the_mean_size": 1.5, "mean_absolute_difference_in_changes_between_members_as_percent_of_their_mean_size": 23.8}}}, {"quantity": "the gap, in eV", "methods_and_checks": ["DFT in VASP at 0 K, in small ordered cells, from structures that the learned potential PET-MAD proposed. Each functional has its own relaxations, but for the hybrids and any G₀W₀, which are on the r²SCAN+rVV10 structures. Of the checks against measurements that bear on such cells, HSE06 passed 1 and missed none, as the members' records say. A doped cell is one arrangement in one shape of cell, either of which can decide the sign of a change."], "members": [{"member": "Nb", "note": "As the cell repeats, its added Nb and In atoms form endless rows of sites under 4 Å apart.", "r²SCAN+rVV10": 3.29, "PBEsol": 2.89, "LDA": 2.85, "HSE06": 4.33, "dielectric-dependent hybrid": 4.82}, {"member": "Ta", "note": "As the cell repeats, its added Ta and In atoms form endless rows of sites under 4 Å apart.", "r²SCAN+rVV10": 3.78, "PBEsol": 3.31, "LDA": 3.23, "HSE06": 4.82, "dielectric-dependent hybrid": 5.35}], "agreement": {"margin": 0.02, "all methods": {"on_each_member's_sign": {"agree": 2, "disagree": 0}, "on_each_pair's_order": {"agree": 1, "disagree": 0}}, "PBEsol against r²SCAN+rVV10": {"on_each_member's_sign": {"agree": 2, "disagree": 0}, "on_each_pair's_order": {"agree": 1, "disagree": 0}, "mean_difference": -0.435, "mean_absolute_difference_as_percent_of_the_mean_size": 12.3, "mean_absolute_difference_in_changes_between_members_as_percent_of_their_mean_size": 14.3}, "LDA against r²SCAN+rVV10": {"on_each_member's_sign": {"agree": 2, "disagree": 0}, "on_each_pair's_order": {"agree": 1, "disagree": 0}, "mean_difference": -0.495, "mean_absolute_difference_as_percent_of_the_mean_size": 14.0, "mean_absolute_difference_in_changes_between_members_as_percent_of_their_mean_size": 22.4}, "HSE06 against r²SCAN+rVV10": {"on_each_member's_sign": {"agree": 2, "disagree": 0}, "on_each_pair's_order": {"agree": 1, "disagree": 0}, "mean_difference": 1.04, "mean_absolute_difference_as_percent_of_the_mean_size": 29.4, "mean_absolute_difference_in_changes_between_members_as_percent_of_their_mean_size": 0.0}, "dielectric-dependent hybrid against r²SCAN+rVV10": {"on_each_member's_sign": {"agree": 2, "disagree": 0}, "on_each_pair's_order": {"agree": 1, "disagree": 0}, "mean_difference": 1.55, "mean_absolute_difference_as_percent_of_the_mean_size": 43.8, "mean_absolute_difference_in_changes_between_members_as_percent_of_their_mean_size": 8.2}}}]}